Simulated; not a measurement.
{"material": "amorphous Al₆₇Hf₁₇La₁₆ oxynitride with 42% N", "nominal_atomic_percent": {"Al": 29.01, "Hf": 7.36, "La": 6.93, "N": 23.82, "O": 32.89}, "how_its_cells_were_made": "The learned potential PET-MAD-S 1.6 cooled 6 melts of about 99 atoms (starting temperature 3500 to 3800 K) at 77 to 83 K/ps, with its pressure corrected to DFT's, to 45% of their starting temperature, and then to 300 K in a few ps. VASP, in r²SCAN+rVV10 without spin, then relaxed each glass's atoms and volume at 0 K. Springs kept the hot anions from pairing. So fast a quench leaves more disorder than a real glass has, and the composition may really crystallise or unmix.", "cell": "Number 4 of 6. One cell's values scatter about the glass's.", "atoms_in_the_cell": {"Al": 29, "Hf": 7, "La": 7, "N": 24, "O": 32}, "structure": {"method": "A learned potential's quench, last relaxed in r²SCAN+rVV10 by our DFT code.", "cubic_cell_side_angstrom": 10.819, "positions_angstrom": {"Al": [[10.59, 7.7, 8.42], [1.17, 10.51, 0.69], [9.67, 8.91, 10.36], [3.32, 0.52, 1.64], [6.59, 3.78, 0.03], [9.17, 0.73, 0.77], [4.85, 10.64, 9.74], [9.04, 9.49, 2.35], [10.65, 4.44, 8.46], [7.48, 4.26, 8.17], [7.63, 1.2, 8.89], [8.54, 6.62, 3.75], [6.46, 4.85, 5.22], [3.65, 8.25, 2.18], [4.49, 2.6, 4.45], [5.93, 0.16, 7.37], [3.95, 7.6, 9.95], [6.85, 8.59, 9.15], [9.32, 4.1, 5.52], [8.26, 6.69, 6.74], [3.21, 1.16, 7.07], [0.2, 6.65, 5.31], [7.26, 1.87, 5.24], [3.38, 5.79, 4.85], [9.12, 5.73, 10.6], [4.95, 10.79, 4.68], [2.17, 9.62, 8.57], [5.42, 6.33, 7.56], [2.2, 6.54, 7.66]], "Hf": [[6.97, 7.35, 1.02], [2.14, 2.72, 3.03], [8.53, 3.68, 2.42], [0.5, 3.07, 0.7], [6.18, 1.05, 2.12], [1.46, 3.84, 5.98], [10.27, 1.42, 4.06]], "La": [[0.16, 1.26, 8.12], [4.22, 5.07, 1.91], [0.81, 6.6, 1.66], [3.52, 4.04, 9.03], [1.68, 9.61, 4.38], [8.85, 9.72, 6.18], [5.76, 7.96, 4.62]], "N": [[10.34, 7.14, 10.25], [2.34, 2.67, 7.38], [4.15, 1.66, 2.88], [5.05, 6.01, 5.68], [0.63, 3.13, 4.31], [10.22, 9.97, 0.95], [7.46, 1.15, 6.98], [1.88, 5.99, 5.9], [7.86, 4.88, 6.44], [1.81, 1.49, 1.02], [6.96, 2.81, 1.58], [3.82, 6.53, 8.46], [6.54, 10.42, 9.04], [6.54, 0.62, 4.09], [7.37, 5.44, 0.44], [6.91, 7.49, 7.7], [2.48, 9.63, 1.75], [8.64, 2.8, 4.38], [3.37, 4.02, 4.22], [8.53, 7.73, 2.33], [9.81, 2.1, 1.87], [1.91, 4.33, 1.6], [10.46, 3.64, 6.87], [10.03, 7.15, 6.8]], "O": [[7.8, 10.7, 1.6], [4.8, 0.34, 0.6], [2.19, 10.55, 7.08], [5.63, 7.9, 10.3], [9.83, 5.54, 4.41], [9.79, 9.32, 8.58], [1.33, 5.33, 8.56], [9.01, 4.92, 9.01], [1.49, 8.08, 8.14], [5.38, 7.69, 2.21], [3.23, 6.9, 3.41], [5.98, 3.16, 5.15], [5.8, 4.73, 8.25], [4.48, 0.89, 8.28], [9.94, 4.8, 1.14], [0.29, 3.15, 9.59], [7.21, 5.37, 3.63], [9.56, 10.21, 3.86], [4.09, 9.49, 3.86], [5.48, 9.85, 6.13], [7.19, 2.89, 9.37], [3.68, 9.32, 9.43], [7.98, 8.51, 10.5], [1.34, 0.78, 3.58], [4.05, 1.23, 5.54], [4.83, 3.91, 0.06], [1.25, 10.52, 9.72], [9.08, 1.03, 9.85], [10.4, 0.55, 5.96], [3.21, 7.08, 0.69], [0.47, 7.71, 3.92], [8.02, 7.59, 5.13]]}}, "density": {"method": "The volume that VASP's r²SCAN+rVV10 gave after the learned potential's quench.", "known_error": "It was 4% from the measured density (root mean square) in 45 oxide glasses and dense films.", "g_per_cm3": 5.05}, "thermal_conductivity": {"method": "Calculated by the harmonic theory of Allen and Feldman, in r²SCAN+rVV10 without spin, by our plane-wave PAW DFT code. That relaxed the cell's atoms again at its volume, to 0.003 eV/Å, and found its force constants by perturbation theory, at 500 eV and Γ. They were interpolated to 4×4×4 wavevectors, with the long-ranged forces of the Born charges. A mode's diffusivity sums its couplings to the others by the heat flux, and we gave that sum's delta function a Gaussian's standard deviation of 1.4 meV, which is four spacings of the lower half of the modes. The modes have Bose–Einstein statistics, and the structure is frozen at every temperature. Anharmonicity, the long free paths of sound waves, any electrons' heat and a film's interfaces are left out.", "known_error": "It usually reads low, and it failed its check on films. For about 55 bulk oxide glasses at room temperature, it gave a median 0.8 of the measured value, and 0.65 to 1.1 for eight in ten. About a quarter of those were measured as diffusivities, which we multiplied by our own heat capacities. For 19 oxide and nitride films the median was 0.8 too, but that range was 0.5 to 1.6, and it predicted the changes between one laboratory's films no better than assuming none. In–Zn and In–Ga–Zn oxides read 0.45 to 0.75, and no oxide of Hf or Zr could be checked. Other temperatures are nearly unchecked, and the cold values can be much lower still, as Si₃N₄'s was at 100 K.", "at_300_k_w_per_m_k": 0.899, "along_x_y_and_z_at_300_k_w_per_m_k": [0.926, 0.887, 0.883], "by_temperature_w_per_m_k": {"100 K": 0.378, "150 K": 0.567, "200 K": 0.712, "250 K": 0.819, "300 K": 0.899, "400 K": 1.0, "500 K": 1.06, "600 K": 1.1}}, "dielectric_response": {"method": "Perturbation theory in r²SCAN+rVV10 by our DFT code, on a shifted 2×2×2 mesh, with the ions' part from the harmonic modes at Γ. One soft mode can dominate that part in a cell.", "known_error": "These weren't themselves checked against measurements. In 356 oxide cells both constants were a median 2% above those of a method in VASP, whose static constant erred by about 25% against measured oxides. That one was 1.6 to 1.8 times too high for five of nine films with much La or Zr, and only 0.4 to 0.6 of the four highest measured constants, those of Nb₂O₅, SrTa₂O₆, LaLuO₃ and a bismuth borate.", "electronic_dielectric_constant": 4.16, "static_dielectric_constant": 17.6, "mean_born_charges_e": {"Al": 2.68, "Hf": 4.09, "La": 4.11, "N": -2.61, "O": -2.27}}, "run_times": ["r²SCAN+rVV10 relaxation, perturbation theory with a field and Allen–Feldman sums in our DFT code (99 atoms): 534 s on 16 vCPUs (AMD EPYC)."]}